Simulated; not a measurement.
{"formula": "TaCo2", "space_group": "Fd-3m", "property": "magnetic order and moments", "units": {"net spin moment": "μB per formula unit", "spin moment of Co": "μB"}, "notes": ["An atom's calculated moment is the spin within a sphere whose radius is about 0.4 of its shortest bond. That isn't what is measured: in an ionic crystal it leaves out part of the ion's spin, a tenth in one test. So no difference from a measured moment is worked out.", "The measured volume is a single paper's, mostly at room temperature, and other papers' can differ from it by 1 or 2%.", "A ground state's magnetic order is among collinear orders.", "A ground state's net spin moment is of the spins alone.", "A ground state's spin moment of Co is of the spin within an atomic sphere.", "A hybrid's magnetic order is among a few collinear orders from r²SCAN's search.", "The starting structure is a measured one from the Crystallography Open Database, with 6 atoms in the primitive cell.", "Each ground state has the lowest of a few collinear magnetic orders, which needn't be the real crystal's.", "A method without structure_from relaxed the crystal itself. Its time sums all of its runs on this crystal, with any search of magnetic orders. A method with structure_from starts from that ground state, whose runs its time leaves out, and so does one with relaxed_again_from, which then relaxes the crystal by its own method. Runs on elements and free atoms, which many crystals share, are mostly left out too. Machines differ, so like runs' times can differ severalfold. K-points are counted before symmetry."], "calculated": {"the local density approximation": [{"method": "LDA", "program": "our DFT code", "values": {"magnetic order": "none", "net spin moment": 0.0, "spin moment of Co": 0.0}, "volume_above_measured_percent": -5.6, "vCPU_hours": 0.25, "longest_run": "Our DFT code, LDA single point (12 atoms, 216 k-points, spin-polarised, light settings): 47 s on 4 vCPUs (AMD EPYC)"}], "GGAs": [{"method": "AM05", "program": "VASP 6.6.1", "qualified_as": {"magnetic order": "undecided"}, "values": {"magnetic order": "ferromagnetic", "net spin moment": 0.59, "spin moment of Co": 0.31}, "volume_above_measured_percent": -3.4}, {"method": "BLYP", "program": "our DFT code", "values": {"magnetic order": "ferromagnetic", "net spin moment": 0.63, "spin moment of Co": 0.34}, "volume_above_measured_percent": 4.4, "vCPU_hours": 0.55, "longest_run": "Our DFT code, BLYP single point (12 atoms, 256 k-points, spin-polarised, light settings): 2.2 min on 4 vCPUs (Intel Xeon)"}, {"method": "PBE", "program": "VASP 6.6.1", "values": {"magnetic order": "ferromagnetic", "net spin moment": 0.68, "spin moment of Co": 0.37}, "volume_above_measured_percent": 0.7}, {"method": "PBE", "program": "our DFT code", "values": {"magnetic order": "ferromagnetic", "net spin moment": 0.67, "spin moment of Co": 0.37}, "volume_above_measured_percent": 0.7, "vCPU_hours": 1.6, "longest_run": "Our DFT code, PBE single point (12 atoms, 216 k-points, spin-polarised, light settings): 2.8 min on 4 vCPUs (Intel Xeon)"}, {"method": "PBEsol", "program": "our DFT code", "qualified_as": {"magnetic order": "undecided"}, "values": {"magnetic order": "ferromagnetic", "net spin moment": 0.56, "spin moment of Co": 0.3}, "volume_above_measured_percent": -3.0, "vCPU_hours": 0.53, "longest_run": "Our DFT code, PBEsol single point (12 atoms, 216 k-points, spin-polarised, light settings): 47 s on 16 vCPUs (AMD EPYC)"}, {"method": "PBEsol", "program": "VASP 6.6.1", "values": {"magnetic order": "ferromagnetic", "net spin moment": 0.59, "spin moment of Co": 0.31}, "volume_above_measured_percent": -3.0}, {"method": "revPBE", "program": "our DFT code", "values": {"magnetic order": "ferromagnetic", "net spin moment": 0.73, "spin moment of Co": 0.41}, "volume_above_measured_percent": 2.2, "vCPU_hours": 0.47, "longest_run": "Our DFT code, revPBE single point (12 atoms, 256 k-points, spin-polarised, light settings): 93 s on 4 vCPUs (AMD EPYC)"}, {"method": "RPBE", "program": "our DFT code", "values": {"magnetic order": "ferromagnetic", "net spin moment": 0.75, "spin moment of Co": 0.43}, "volume_above_measured_percent": 2.8, "vCPU_hours": 0.57, "longest_run": "Our DFT code, RPBE single point (12 atoms, 256 k-points, spin-polarised, light settings): 3.1 min on 4 vCPUs (Intel Xeon)"}], "GGAs with dispersion forces": [{"method": "BEEF-vdW", "program": "VASP 6.6.1", "values": {"magnetic order": "ferromagnetic", "net spin moment": 0.76, "spin moment of Co": 0.44}, "volume_above_measured_percent": 1.7}, {"method": "optB86b-vdW", "program": "VASP 6.6.1", "values": {"magnetic order": "ferromagnetic", "net spin moment": 0.61, "spin moment of Co": 0.33}, "volume_above_measured_percent": -1.5}, {"method": "optB88-vdW", "program": "VASP 6.6.1", "values": {"magnetic order": "ferromagnetic", "net spin moment": 0.58, "spin moment of Co": 0.31}, "volume_above_measured_percent": 0.0}, {"method": "PBE+D3", "program": "our DFT code", "qualified_as": {"magnetic order": "undecided"}, "values": {"magnetic order": "ferromagnetic", "net spin moment": 0.6, "spin moment of Co": 0.33}, "volume_above_measured_percent": -2.1, "vCPU_hours": 0.91, "longest_run": "Our DFT code, PBE+D3 single point (12 atoms, 216 k-points, spin-polarised, light settings): 2.3 min on 4 vCPUs (Intel Xeon)"}, {"method": "rev-vdW-DF2", "program": "VASP 6.6.1", "values": {"magnetic order": "ferromagnetic", "net spin moment": 0.6, "spin moment of Co": 0.32}, "volume_above_measured_percent": -1.3}, {"method": "revPBE+D3", "program": "our DFT code", "qualified_as": {"magnetic order": "undecided"}, "values": {"magnetic order": "ferromagnetic", "net spin moment": 0.6, "spin moment of Co": 0.33}, "volume_above_measured_percent": -3.0, "vCPU_hours": 1.1, "longest_run": "Our DFT code, revPBE+D3 single point (12 atoms, 216 k-points, spin-polarised, light settings): 90 s on 4 vCPUs (Intel Xeon)"}, {"method": "rVV10", "program": "VASP 6.6.1", "values": {"magnetic order": "ferromagnetic", "net spin moment": 0.64, "spin moment of Co": 0.35}, "volume_above_measured_percent": 2.4}, {"method": "vdW-DF-cx", "program": "VASP 6.6.1", "values": {"magnetic order": "ferromagnetic", "net spin moment": 0.6, "spin moment of Co": 0.32}, "volume_above_measured_percent": -2.6}, {"method": "vdW-DF2", "program": "VASP 6.6.1", "qualified_as": {"magnetic order": "undecided"}, "values": {"magnetic order": "ferromagnetic", "net spin moment": 0.54, "spin moment of Co": 0.3}, "volume_above_measured_percent": 6.9}, {"method": "vdW-DF3-opt2", "program": "VASP 6.6.1", "values": {"magnetic order": "ferromagnetic", "net spin moment": 0.59, "spin moment of Co": 0.31}, "volume_above_measured_percent": -1.5}], "meta-GGAs": [{"method": "MS2", "program": "VASP 6.6.1", "qualified_as": {"net spin moment": "in its own antiferromagnetic order"}, "notes": ["In our tests on magnetic metals, MS2's runs in VASP on one structure settled in states up to 0.17 eV per atom apart."], "values": {"magnetic order": "antiferromagnetic", "net spin moment": 0.0, "spin moment of Co": 0.99}, "volume_above_measured_percent": 0.4}, {"method": "OFR2", "program": "VASP 6.6.1", "values": {"magnetic order": "ferromagnetic", "net spin moment": 0.67, "spin moment of Co": 0.38}, "volume_above_measured_percent": -2.6}, {"method": "revTPSS", "program": "VASP 6.6.1", "values": {"magnetic order": "ferromagnetic", "net spin moment": 0.67, "spin moment of Co": 0.36}, "volume_above_measured_percent": -3.1}, {"method": "r²SCAN", "program": "our DFT code", "notes": ["In our tests r²SCAN made most magnetic metals' net moments too large, a few by over half. A weak moment can be several times too large, and even a large one may not be real."], "values": {"magnetic order": "ferromagnetic", "net spin moment": 3.13, "spin moment of Co": 1.52}, "volume_above_measured_percent": 2.0, "vCPU_hours": 0.59, "longest_run": "Our DFT code, r²SCAN single point (12 atoms, 216 k-points, spin-polarised, light settings): 59 s on 4 vCPUs (Intel Xeon)"}, {"method": "r²SCAN", "program": "VASP 6.6.1", "notes": ["In our tests r²SCAN made most magnetic metals' net moments too large, a few by over half. A weak moment can be several times too large, and even a large one may not be real."], "values": {"magnetic order": "ferromagnetic", "net spin moment": 3.12, "spin moment of Co": 1.51}, "volume_above_measured_percent": 1.8}, {"method": "r²SCAN+D3", "program": "our DFT code", "notes": ["In our tests, without D3, r²SCAN made most magnetic metals' net moments too large, a few by over half. A weak moment can be several times too large, and even a large one may not be real."], "values": {"magnetic order": "ferromagnetic", "net spin moment": 3.1, "spin moment of Co": 1.5}, "volume_above_measured_percent": 0.6, "vCPU_hours": 0.64, "longest_run": "Our DFT code, r²SCAN+D3 single point (12 atoms, 216 k-points, spin-polarised, light settings): 97 s on 4 vCPUs (AMD EPYC)"}, {"method": "r²SCAN+D4", "program": "our DFT code", "notes": ["In our tests, without D4, r²SCAN made most magnetic metals' net moments too large, a few by over half. A weak moment can be several times too large, and even a large one may not be real."], "values": {"magnetic order": "ferromagnetic", "net spin moment": 3.11, "spin moment of Co": 1.51}, "volume_above_measured_percent": 1.4, "vCPU_hours": 0.6, "longest_run": "Our DFT code, r²SCAN+D4 single point (12 atoms, 256 k-points, spin-polarised, light settings): 49 s on 4 vCPUs (AMD EPYC)"}, {"method": "r²SCAN+rVV10", "program": "our DFT code", "notes": ["In our tests, without rVV10, r²SCAN made most magnetic metals' net moments too large, a few by over half. A weak moment can be several times too large, and even a large one may not be real."], "values": {"magnetic order": "ferromagnetic", "net spin moment": 3.1, "spin moment of Co": 1.5}, "volume_above_measured_percent": 1.0, "vCPU_hours": 0.53, "longest_run": "Our DFT code, r²SCAN+rVV10 single point (12 atoms, 216 k-points, spin-polarised, light settings): 43 s on 4 vCPUs (Intel Xeon)"}], "hybrid functionals": [{"method": "B3LYP", "program": "our DFT code", "qualified_as": {"net spin moment": "in its own antiferromagnetic order"}, "notes": ["In a magnetic alloy or element, B3LYP has several states of the d orbitals, and one of lower symmetry may lie below this one. In our tests in HSE06 one did in four of eight such metals, by 0.04 to 0.21 eV per atom. Opposed spins can themselves lower the symmetry and reach such a state, so the difference between the two orders may be off by as much."], "values": {"magnetic order": "antiferromagnetic", "net spin moment": 0.0, "spin moment of Co": 1.8}, "volume_above_measured_percent": 10.3, "vCPU_hours": 12, "longest_run": "Our DFT code, B3LYP relaxation (6 atoms, 6×6×6 k-mesh, spin-polarised, 7 steps): 11 min on 16 vCPUs (AMD EPYC)"}, {"method": "HSE06", "program": "our DFT code", "qualified_as": {"net spin moment": "in its own antiferromagnetic order"}, "notes": ["In a magnetic alloy or element, HSE06 has several states of the d orbitals, and one of lower symmetry may lie below this one. In our tests in HSE06 one did in four of eight such metals, by 0.04 to 0.21 eV per atom. Opposed spins can themselves lower the symmetry and reach such a state, so the difference between the two orders may be off by as much."], "values": {"magnetic order": "antiferromagnetic", "net spin moment": 0.0, "spin moment of Co": 1.94}, "volume_above_measured_percent": 8.0, "vCPU_hours": 7.8, "longest_run": "Our DFT code, HSE06 relaxation (6 atoms, 6×6×6 k-mesh, spin-polarised, 5 steps): 9.5 min on 16 vCPUs (AMD EPYC)"}, {"method": "HSE06+D3", "program": "our DFT code", "qualified_as": {"net spin moment": "in its own antiferromagnetic order"}, "notes": ["In a magnetic alloy or element, HSE06+D3 has several states of the d orbitals, and one of lower symmetry may lie below this one. In our tests in HSE06 one did in four of eight such metals, by 0.04 to 0.21 eV per atom. Opposed spins can themselves lower the symmetry and reach such a state, so the difference between the two orders may be off by as much."], "values": {"magnetic order": "antiferromagnetic", "net spin moment": 0.0, "spin moment of Co": 1.88}, "volume_above_measured_percent": 3.3, "vCPU_hours": 6.7, "longest_run": "Our DFT code, HSE06+D3 relaxation (6 atoms, 6×6×6 k-mesh, spin-polarised, 5 steps): 8.4 min on 16 vCPUs (AMD EPYC)"}, {"method": "HSEsol", "program": "our DFT code", "qualified_as": {"net spin moment": "in its own antiferromagnetic order"}, "notes": ["In a magnetic alloy or element, HSEsol has several states of the d orbitals, and one of lower symmetry may lie below this one. In our tests in HSE06 one did in four of eight such metals, by 0.04 to 0.21 eV per atom. Opposed spins can themselves lower the symmetry and reach such a state, so the difference between the two orders may be off by as much."], "values": {"magnetic order": "antiferromagnetic", "net spin moment": 0.0, "spin moment of Co": 1.88}, "volume_above_measured_percent": 4.1, "vCPU_hours": 9.5, "longest_run": "Our DFT code, HSEsol relaxation (6 atoms, 6×6×6 k-mesh, spin-polarised, 5 steps): 16 min on 16 vCPUs (AMD EPYC)"}, {"method": "PBE0", "program": "our DFT code", "qualified_as": {"net spin moment": "in its own antiferromagnetic order"}, "notes": ["In a magnetic alloy or element, PBE0 has several states of the d orbitals, and one of lower symmetry may lie below this one. In our tests in HSE06 one did in four of eight such metals, by 0.04 to 0.21 eV per atom. Opposed spins can themselves lower the symmetry and reach such a state, so the difference between the two orders may be off by as much."], "values": {"magnetic order": "antiferromagnetic", "net spin moment": 0.0, "spin moment of Co": 1.94}, "volume_above_measured_percent": 8.0, "vCPU_hours": 12, "longest_run": "Our DFT code, PBE0 relaxation (6 atoms, 6×6×6 k-mesh, spin-polarised, 7 steps): 15 min on 16 vCPUs (AMD EPYC)"}, {"method": "r²SCAN0", "program": "our DFT code", "qualified_as": {"net spin moment": "in its own antiferromagnetic order"}, "notes": ["In a magnetic alloy or element, r²SCAN0 has several states of the d orbitals, and one of lower symmetry may lie below this one. In our tests in HSE06 one did in four of eight such metals, by 0.04 to 0.21 eV per atom. Opposed spins can themselves lower the symmetry and reach such a state, so the difference between the two orders may be off by as much."], "values": {"magnetic order": "antiferromagnetic", "net spin moment": 0.0, "spin moment of Co": 2.07}, "volume_above_measured_percent": 9.1, "vCPU_hours": 12, "longest_run": "Our DFT code, r²SCAN0 relaxation (6 atoms, 6×6×6 k-mesh, spin-polarised, 9 steps): 16 min on 16 vCPUs (AMD EPYC)"}, {"method": "r²SCANh", "program": "our DFT code", "qualified_as": {"magnetic order": "undecided"}, "notes": ["In a magnetic alloy or element, r²SCANh has several states of the d orbitals, and one of lower symmetry may lie below this one. In our tests in HSE06 one did in four of eight such metals, by 0.04 to 0.21 eV per atom. Opposed spins can themselves lower the symmetry and reach such a state, so the difference between the two orders may be off by as much."], "values": {"magnetic order": "ferromagnetic", "net spin moment": 3.32, "spin moment of Co": 1.7}, "volume_above_measured_percent": 2.9, "vCPU_hours": 4.6, "longest_run": "Our DFT code, r²SCANh relaxation (6 atoms, 6×6×6 k-mesh, spin-polarised, 5 steps): 5.7 min on 16 vCPUs (AMD EPYC)"}]}, "without_a_value": [{"methods": ["LAK in VASP", "r²SCAN in ABINIT"], "why": "It gave no result. The electrons did not reach self-consistency."}, {"methods": ["PBE+U in our DFT code"], "why": "Our set-up doesn't run it: PBE+U's Hubbard U and elements' energies were fitted to oxides, and don't hold in an alloy."}, {"methods": ["SCAN in VASP"], "why": "Our set-up doesn't run it."}], "notes_on_the_results": {"notes_on_several_methods": [{"methods": ["MS2", "B3LYP", "HSE06", "HSE06+D3", "HSEsol", "PBE0", "r²SCAN0"], "note": "Its relaxed structure has space group I4_1/amd."}]}}